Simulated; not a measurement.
{"formula": "BiSnSbO6", "space_group": "P312", "property": "Mössbauer parameters", "of": {"nucleus": "119Sn"}, "method": {"name": "r²SCAN", "program": "dft", "known_error": "In our tests its isomer shifts missed 27 measured ones by 0.12 mm/s on average, and its splittings were typically a quarter off, and too large for tin(II)."}, "notes": ["The parameters are for atoms at rest. Velocities are for the γ ray of 23.87 keV. The splitting has the sign of eQVzz, for the excited level's tabulated quadrupole moment Q of −132 mb (Stone, IAEA, INDC(NDS)-0833, 2021).", "The isomer shift is against CaSnO₃ or SnO₂, from the density at the nucleus by a straight line that is fitted to the measured shifts of 27 sites. How well it ranks similar crystals hasn't been tested.", "Spin–orbit coupling is left out, which can move the gradients at and beside Bi, Sn and Sb. In our tests it moved some heavy elements' by next to nothing, and Bi's in Bi₂Se₃ by over half.", "The remaining notes are on the crystal's structure and ground state.", "With spin–orbit coupling a gap in r²SCAN is usually too narrow, so it needn't be nearer the real one than the gap without."], "values": {"sites": {"Sn": {"isomer_shift_mm_per_s": 0.16, "quadrupole_splitting_mm_per_s": -0.49, "Vzz_1e21_V_per_m2": 5.95, "asymmetry": 0, "Vzz_axis": "along c"}}}, "structure": {"cell": {"a": 5.357, "c": 4.965}, "sites": [["Bi", "1a", 0, 0, 0], ["Sn", "1d", "1/3", "2/3", 0.5], ["Sb", "1f", "2/3", "1/3", 0.5], ["O", "6l", 0.3697, 0.01, 0.2791]], "relaxed_in": "r²SCAN", "starting_structure": "a calculated one, made by putting other elements into a structure from the Materials Project or the Crystallography Open Database and relaxing it with the learned potential PET-OMat"}, "ground_state": {"method": "r²SCAN", "program": "dft", "energy_above_hull_meV_per_atom": 30, "magnetic_order": "none"}, "notes_on_the_results": {"notes": ["By Löwdin's projections, Sn's valence shell holds 0.83 s and 1.47 p electrons, of which the p orbital along the axis of Vzz holds 0.48 electrons, and the two across it 0.50 each on average. These counts move charge from anions to cations, so they compare only between sites with like neighbours, and to about 0.03 electron. In our tests an imbalance of under 0.2 electron followed the gradient poorly. In a few test crystals an s electron was worth about +3.6 mm/s of shift, and a p electron −0.4.", "The remaining notes are on the crystal's structure and ground state.", "Without spin–orbit coupling, a wide gap in r²SCAN of an oxide of Bi is typically within about 10% of the measured edge of absorption."]}, "run_times": {"this_property": ["r²SCAN single point with electric field gradients (9 atoms, 392 k-points): 12 s on 4 vCPUs (AMD EPYC).", "r²SCAN single point (9 atoms, 392 k-points): 15 s on 4 vCPUs (AMD EPYC).", "Together these used 1.8 vCPU-minutes."]}}